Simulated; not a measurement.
{"formula": "Sr2CdWO6", "space_group": "I4/m", "property": "phonon spectrum", "method": {"name": "harmonic phonons by finite displacements in r²SCAN", "program": "Our DFT code for the forces and phonopy 4.13 for the interpolation, with our own scripts for the force constants and sums", "known_error": "In our tests of r²SCAN, 11 of 136 crystals with a measured structure had an imaginary mode, and in 7 crystals whose lowest mode was at 20i to 73i cm⁻¹, VASP's lay within 9 cm⁻¹ of it."}, "notes": ["The force constants are from frozen waves at 4 distinct wavevectors, on a superlattice that is at least 11 Å across.", "The LO–TO splitting is from Born charges and ε∞ found by perturbation theory in our DFT code with r²SCAN.", "The zone's boundary is listed only where a wave doubles the cell.", "The dispersion's lines are in the reciprocal axes of the conventional cell, and run from Γ up to the wave that doubles the primitive cell. A point with * is interpolated, which is least sure for the lowest branches, and can make a real mode imaginary. At ζ = 0 the longitudinal modes have their shift for that direction.", "A negative frequency is an imaginary one.", "Wavevectors q are in the reciprocal axes of the conventional cell.", "The values leave out spin–orbit coupling.", "The remaining notes are on the crystal's structure and ground state.", "A real form can lie above another if it is made at high pressure or temperature. DFT can also misrank two forms, as r²SCAN puts rutile above anatase, and hcp Co above bcc.", "In a wide-gap oxide of Ti, V, Nb, Ta, Mo or W, the gap in r²SCAN is typically 0 to 15% below the measured edge of absorption, by our tests."], "caution": "Some of these results are doubtful; see the notes after them.", "values": {"has_imaginary_modes": true, "most_imaginary_frequency_cm-1": -85, "most_imaginary_at": "Γ", "highest_frequency_cm-1": 839, "optical_frequencies_at_gamma_cm-1": [-85, -85, 97, 97, 137, 137, 141, 146, 146, 149, 187, 224, 224, 248, 263, 292, 294, 294, 417, 417, 441, 584, 588, 588, 589, 615, 838], "frequencies_at_zone_boundary_cm-1": {"q = (1/2, 1/2, 0)": [-67, 66, 77, 87, 91, 93, 99, 109, 125, 134, 157, 163, 177, 198, 202, 240, 242, 266, 347, 370, 387, 404, 415, 447, 583, 596, 609, 616, 721, 826], "q = (1/2, 0, 1/2)": [25, 50, 62, 73, 83, 93, 107, 124, 135, 143, 159, 160, 171, 184, 224, 229, 230, 272, 306, 330, 400, 411, 414, 452, 536, 548, 626, 635, 755, 831], "q = (0, 0, 1)": [59, 59, 59, 59, 88, 88, 90, 108, 149, 149, 167, 171, 171, 188, 233, 237, 237, 261, 336, 336, 387, 387, 433, 458, 584, 584, 596, 618, 735, 821]}, "dispersion_cm-1": {"(ζ, 0, 0)": {"ζ = 0": [-85, -85, 0, 0, 0, 97, 124, 137, 137, 141, 146, 149, 187, 189, 224, 225, 248, 263, 292, 294, 401, 417, 417, 441, 584, 588, 589, 615, 738, 838], "ζ = 1/2*": [-38, 63, 70, 81, 84, 95, 104, 115, 124, 132, 150, 154, 187, 199, 225, 235, 253, 262, 309, 330, 384, 403, 437, 443, 542, 570, 611, 626, 754, 827], "ζ = 1": [59, 59, 59, 59, 88, 88, 90, 108, 149, 149, 167, 171, 171, 188, 233, 237, 237, 261, 336, 336, 387, 387, 433, 458, 584, 584, 596, 618, 735, 821]}, "(ζ, ζ, 0)": {"ζ = 0": [-85, -85, 0, 0, 0, 97, 124, 137, 137, 141, 146, 149, 187, 189, 224, 225, 248, 263, 292, 294, 401, 417, 417, 441, 584, 588, 589, 615, 738, 838], "ζ = 1/4*": [-81, 50, 56, 64, 95, 99, 116, 116, 130, 131, 148, 151, 165, 195, 218, 229, 255, 256, 315, 324, 406, 410, 428, 433, 579, 585, 594, 611, 740, 833], "ζ = 1/2": [-67, 66, 77, 87, 91, 93, 99, 109, 125, 134, 157, 163, 177, 198, 202, 240, 242, 266, 347, 370, 387, 404, 415, 447, 583, 596, 609, 616, 721, 826]}, "(0, 0, ζ)": {"ζ = 0": [-85, -85, 0, 0, 0, 97, 97, 137, 137, 141, 146, 146, 151, 211, 224, 224, 248, 263, 294, 294, 417, 417, 428, 441, 584, 588, 588, 589, 757, 838], "ζ = 1/2*": [-39, -39, 60, 60, 99, 99, 115, 119, 124, 124, 161, 161, 163, 176, 236, 236, 239, 261, 309, 309, 406, 406, 430, 450, 586, 586, 590, 599, 744, 837], "ζ = 1": [59, 59, 59, 59, 88, 88, 90, 108, 149, 149, 167, 171, 171, 188, 233, 237, 237, 261, 336, 336, 387, 387, 433, 458, 584, 584, 596, 618, 735, 821]}}, "density_of_states": {"bin_width_cm-1": 50, "percent_of_modes": [3, 15, 14, 12, 9, 5, 6, 4, 9, 0, 2, 5, 6, 0, 3, 1, 3], "percent_imaginary": 2.3}, "mean_frequency_cm-1": null, "zero_point_energy_meV_per_atom": null, "vibrational_entropy_J_per_K_mol_atoms": null, "isochoric_heat_capacity_J_per_K_mol_atoms": null}, "measured": ["Measured on Sr2CdWO6 (P21/c): highest zone-centre phonon 824 cm⁻¹ (powder, Raman)."], "structure": {"cell": {"a": 5.724, "c": 8.325}, "sites": [["Sr", "4d", 0, 0.5, 0.25], ["Cd", "2a", 0, 0, 0], ["W", "2b", 0, 0, 0.5], ["O", "4e", 0, 0, 0.2691], ["O", "8h", 0.2082, 0.3356, 0]], "relaxed_in": "r²SCAN", "starting_structure": "a calculated one from the Materials Project"}, "ground_state": {"method": "r²SCAN", "program": "our DFT code", "energy_above_hull_meV_per_atom": 17, "magnetic_order": "none"}, "notes_on_the_results": {"notes": ["There are imaginary modes at 2 of the 4 wavevectors that were calculated. The lowest calculated mode is 85i cm⁻¹ at Γ. It has 83% of its kinetic energy on O and 17% on Sr. O moves furthest. So the crystal would distort at 0 K, unless zero-point motion prevents it. Heat can make such a structure stable, which harmonic phonons can't show.", "The optical frequencies at Γ are without the shift of the longitudinal modes, which takes none above the highest.", "The sums over the modes don't count as values, since they need every mode to be real. With every imaginary mode, which is 2.3% of all, taken as a real one of the same size, the sums over the zone give a mean frequency of 294 cm⁻¹, a zero-point energy of 54.6 meV per atom, and at 298 K an entropy of 26.7 and a heat capacity of 20.4 J/(K·mol of atoms). The lowest gap in the spectrum runs from 273 to 292 cm⁻¹.", "The remaining notes are on the crystal's structure and ground state.", "The crystal lies 17 meV per atom above another structure of this formula, one from the Materials Project in space group P2_1/c."]}, "run_times": {"this_property": ["Our DFT code, r²SCAN single point, 47 runs: from 7 s (10 atoms, 4×4×4 k-mesh) to 27 s (20 atoms, 32 k-points) on 4 vCPUs (AMD EPYC), summing to 15 min.", "Our DFT code, r²SCAN DFPT permittivity and Born charges with their ground state (10 atoms, 4×4×4 k-mesh, further k-points of its own for the field's response): 23 s on 4 vCPUs (AMD EPYC).", "phonopy, phonon spectrum and thermal properties from given force constants (10 atoms): 6 s on 4 vCPUs (AMD EPYC).", "phonopy, phonon density of states from given force constants (10 atoms): 3 s on 4 vCPUs (AMD EPYC).", "phonopy, phonon dispersion from given force constants (10 atoms): 2 s on 4 vCPUs (AMD EPYC).", "Together these used 63 vCPU-minutes."]}}